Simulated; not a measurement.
{"formula": "ZnWO4", "space_group": "P2/c", "property": "the elastic constants, and the bulk, shear and Young's moduli", "method": {"name": "small strains, starting from the crystal as relaxed in SCAN", "program": "VASP 6.6.1", "run_in": "SCAN", "as_run": ["VASP strained the relaxed crystal, in SCAN."], "in_general": "The cell is strained slightly along each independent direction, its atoms are relaxed, and the elastic constants are read from the stresses, in the ground state's own method and magnetic order. The moduli are Hill's means for a dense polycrystal at 0 K. They say how a perfect crystal gives at first, and nothing of when it yields or breaks. Our DFT code, VASP or ABINIT gives the forces and stresses, and our own scripts fit the constants to them. Outside our DFT code they also relax the atoms, and they correct VASP's stress for its cutoff."}, "notes": ["VASP strained the relaxed crystal, in SCAN."], "structure": {"cell": {"a": 4.661, "b": 5.721, "c": 4.891, "beta": 90.47}, "sites": [["Zn", "2e", 0, 0.1817, 0.25], ["W", "2f", 0.5, 0.6849, 0.25], ["O", "4g", 0.2442, 0.1231, 0.5962], ["O", "4g", 0.2828, 0.3945, 0.0625]], "relaxed_in": "SCAN", "starting_structure": "a measured one from the Crystallography Open Database"}, "values": {"bulk_modulus_in_GPa": 165, "shear_modulus_in_GPa": 54, "Young's_modulus_in_GPa": 146}, "notes_on_the_results": {"notes": ["Elastic constants in GPa (atoms relaxed under strains of about 1%, x along a and y in the plane of a and b): C₁₁ = 249, C₁₂ = 119, C₁₃ = 128, C₂₂ = 221, C₂₃ = 122, C₃₃ = 304, C₄₄ = 66.8, C₅₅ = 74.7, C₆₆ = 22.5, C₁₅ = 15.6, C₂₅ = 9.5, C₃₅ = 9.4, C₄₆ = −5.1.", "A polycrystal, by Hill's mean: bulk modulus 165 GPa, shear modulus 53.9 GPa, Young's modulus 146 GPa, Poisson's ratio 0.35."]}, "run_times": {"this_calculation": ["The learned potential PET-OMat, finite-difference Hessian to precondition DFT's relaxation, 9 runs (12 atoms): 10 to 11 s each on 4 vCPUs (AMD EPYC), summing to 91 s.", "VASP, SCAN relaxation in a fixed cell for the elastic constants, 9 runs (12 atoms, 144 k-points): from 5.7 min (3 steps) to 23 min (7 steps) on 16 vCPUs, summing to 1.8 h.", "Together these used 28 vCPU-hours."]}}